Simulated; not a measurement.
{"formula": "BaGa2Sn6", "space_group": "P4/mmm", "property": "orbital make-up of the electronic states", "method": {"name": "r²SCAN, with Löwdin's projections of the states", "program": "our DFT code", "known_error": "In our tests on 61 crystals, our DFT code and VASP agreed within 0.05 eV on a centre and 1 point on a share nine times in ten, but another choice of orbitals often changes a share by 10 to 60% of itself, and typically moves a centre by 0.1 eV, or by 0.3 for an early metal's d and 0.7 for a metal's p."}, "notes": ["Our DFT code projects the states on free atoms' orbitals, made orthogonal by Löwdin's method, and our own script averages over energy, so counts and shares are approximate.", "A shell's centre is the mean energy of the middle 80% of its filled states, over all its element's atoms, and its marks are the means around their 10% and 90% points. Its count includes its share of the bonds, so a formally empty shell has one too.", "Energies are from the Fermi level, and states are counted down to −17 eV. A shell may have gaps between its marks, so its centre is a mean and needn't be a level. Weight in a distant band can pull a mark far out, and the centre too.", "Densities of states are of both spins, and are converged to about 5%, except beside narrow peaks and in dips. Those at the Fermi level are averaged over about 0.1 eV, so beside a steep edge they take in its tail.", "The rest of the states lies in shells that aren't named, such as most elements' outer s, or in no orbital, as between the atoms. Most metals' empty p shells aren't projected on, so their neighbours' counts and shares take in part of that weight.", "The empty d shell of Ba is projected on for the shares, and not for the counts.", "The d shell of Ba is wide enough to take in part of the neighbours' states, so its weight at the Fermi level can be too high.", "These states are calculated without spin–orbit coupling, which would split Ba 5p and Sn 5p.", "The remaining notes are on the crystal's structure and ground state.", "r²SCAN puts grey tin, the reference for Sn, about 0.1 eV per atom too far below white tin, the metal (against the real difference in Mehl et al., arXiv:2010.07168). So a metal's formation energy can be about 0.1 eV too high for each Sn atom, as our fit to measured intermetallics also finds, with a wide scatter. That changes its energy above the hull only where elemental Sn is a competing phase."], "structure": {"cell": {"a": 4.843, "c": 10.434}, "sites": [["Ba", "1a", 0, 0, 0], ["Ga", "2h", 0.5, 0.5, 0.1222], ["Sn", "1b", 0, 0, 0.5], ["Sn", "1d", 0.5, 0.5, 0.5], ["Sn", "4i", 0, 0.5, 0.2773]], "relaxed_in": "r²SCAN", "starting_structure": "a calculated one from the Alexandria database"}, "values": {"filled_shells": {"Ba 5p": {"electrons_per_atom": 6.0, "centre_eV": -14.04, "lower_mark_eV": -14.1, "upper_mark_eV": -13.5}, "Ga 4s": {"electrons_per_atom": 1.3, "centre_eV": -6.29, "lower_mark_eV": -9.5, "upper_mark_eV": -2.1}, "Ga 4p": {"electrons_per_atom": 2.3, "centre_eV": -3.36, "lower_mark_eV": -8.5, "upper_mark_eV": -0.6}, "Sn 5s": {"electrons_per_atom": 1.6, "centre_eV": -6.53, "lower_mark_eV": -9.9, "upper_mark_eV": -1.7}, "Sn 5p": {"electrons_per_atom": 2.4, "centre_eV": -3.21, "lower_mark_eV": -8.4, "upper_mark_eV": -0.6}}, "states_at_the_fermi_level_per_eV_per_atom": 0.45, "mean_states_per_eV_per_atom_in_ranges_from_the_fermi_level": {"−1.5 to 0 eV": 0.5, "−0.3 to 0 eV": 0.53, "0 to 0.3 eV": 0.39, "0 to 1.5 eV": 0.49}, "shares_at_the_fermi_level_percent": {"Sn 5p": 54, "Ga 4p": 14, "Sn 5s": 13, "Ba 5d": 9, "Ga 4s": 6, "the rest": 4}, "states_at_the_fermi_level_per_eV_per_atom_of_its_element": {"Ba 5d": 0.39, "Ga 4s": 0.12, "Ga 4p": 0.28, "Sn 5s": 0.087, "Sn 5p": 0.37}}, "ground_state": {"method": "r²SCAN", "program": "our DFT code", "energy_above_hull_meV_per_atom": 164, "magnetic_order": "none"}, "notes_on_the_results": {"notes": ["Within 1.5 eV of the Fermi level the density of states, per eV and atom and averaged over about 0.1 eV, is highest (0.70) at the upper end of that range. Within 1.5 eV of the Fermi level it is lowest (0.33) at −0.45 eV."]}, "run_times": {"this_property": ["Our DFT code, r²SCAN single point with density of states, 2 runs (9 atoms, 256 k-points, 1,372-point k-mesh for the density of states): 16 to 20 s each on 16 vCPUs (AMD EPYC).", "Of these, the runs added for the analysis of the shells (methods run: r²SCAN) used 4.3 vCPU-minutes.", "Of these, the runs added for the analysis of the Fermi level (methods run: r²SCAN) used 5.3 vCPU-minutes.", "A calculation may also rest on runs that weren't added for it."]}}